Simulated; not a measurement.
{"formula": "NiP", "space_group": "Pbca", "property": "orbital make-up of the electronic states", "method": {"name": "r²SCAN, with Löwdin's projections of the states", "program": "our DFT code", "known_error": "In our tests on 61 crystals, our DFT code and VASP agreed within 0.05 eV on a centre and 1 point on a share nine times in ten, but another choice of orbitals often changes a share by 10 to 60% of itself, and typically moves a centre by 0.1 eV, or by 0.3 for an early metal's d and 0.7 for a metal's p."}, "notes": ["Our DFT code projects the states on free atoms' orbitals, made orthogonal by Löwdin's method, and our own script averages over energy, so counts and shares are approximate.", "A shell's centre is the mean energy of the middle 80% of its filled states, over all its element's atoms, and its marks are the means around their 10% and 90% points. Its count includes its share of the bonds, so a formally empty shell has one too.", "Energies are from the Fermi level, and states are counted down to −12 eV, or −17 for P 3p. A shell may have gaps between its marks, so its centre is a mean and needn't be a level. Weight in a distant band can pull a mark far out, and the centre too.", "Densities of states are of both spins, and are converged to about 5%, except beside narrow peaks and in dips. Those at the Fermi level are averaged over about 0.1 eV, so beside a steep edge they take in its tail.", "The rest of the states lies in shells that aren't named, such as most elements' outer s, or in no orbital, as between the atoms. Most metals' empty p shells aren't projected on, so their neighbours' counts and shares take in part of that weight."], "structure": {"cell": {"a": 4.851, "b": 6.873, "c": 5.997}, "sites": [["Ni", "8c", 0.0151, 0.1021, 0.1935], ["P", "8c", 0.1743, 0.1124, 0.5567]], "relaxed_in": "r²SCAN", "starting_structure": "a measured one from the Crystallography Open Database"}, "values": {"filled_shells": {"Ni 3d": {"electrons_per_atom": 8.8, "centre_eV": -2.72, "lower_mark_eV": -4.9, "upper_mark_eV": -1.2}, "P 3p": {"electrons_per_atom": 3.6, "centre_eV": -4.81, "lower_mark_eV": -8.3, "upper_mark_eV": -1.3}}, "states_at_the_fermi_level_per_eV_per_atom": 0.29, "mean_states_per_eV_per_atom_in_ranges_from_the_fermi_level": {"−1.5 to 0 eV": 0.62, "−0.3 to 0 eV": 0.37, "0 to 0.3 eV": 0.26, "0 to 1.5 eV": 0.36}, "shares_at_the_fermi_level_percent": {"Ni 3d": 53, "P 3p": 34, "the rest": 13}, "states_at_the_fermi_level_per_eV_per_atom_of_its_element": {"Ni 3d": 0.31, "P 3p": 0.2}}, "ground_state": {"method": "r²SCAN", "program": "our DFT code", "energy_above_hull_meV_per_atom": 17, "magnetic_order": "none"}, "notes_on_the_results": {"notes": ["Within 1.5 eV of the Fermi level the density of states, per eV and atom and averaged over about 0.1 eV, is highest (1.36) at the lower end of that range. Within 1.5 eV of the Fermi level it is lowest (0.25) at +0.10 eV."]}, "run_times": {"this_property": ["Our DFT code, r²SCAN single point with density of states (16 atoms, 240 k-points, 1,540-point k-mesh for the density of states): 34 s on 16 vCPUs (AMD EPYC)."]}}